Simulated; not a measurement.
{"formula": "CrSn2Se4", "space_group": "Pbam", "property": "Bader charges", "method": {"name": "r²SCAN, with Bader's analysis of the density", "program": "our DFT code", "known_error": "In our tests on over 100 crystals, our DFT code's and VASP's mean charges of an element differed by 0.01 e in the median, and by about 0.3 e at most, in perchlorates, where our DFT code's match a calculation with all the electrons."}, "notes": ["A Bader charge is not an oxidation state: in a salt it's usually smaller, and in an alloy it also counts how the atoms share the space.", "Our own script averages the atoms' charges, and gives any maximum of the density on a bond between two like atoms of a non-metal or metalloid to those atoms.", "Electrons between the atoms, as in an electride, count as an atom's unless the density has a maximum there.", "The values leave out spin–orbit coupling.", "The remaining notes are on the crystal's structure and ground state.", "Without a U, r²SCAN can turn an insulating sulfide or selenide with moments into a metal, as r²SCAN did GaV₄S₈ in our tests, though most such metals had no gap in HSE06 either.", "r²SCAN can give a metal moments that are too large, or that the real one lacks, and can choose the wrong order."], "structure": {"cell": {"a": 7.295, "b": 12.659, "c": 3.882}, "sites": [["Cr", "2a", 0, 0, 0], ["Sn", "4h", 0.1382, 0.3512, 0.5], ["Se", "4g", 0.1133, 0.8102, 0], ["Se", "4h", 0.2182, 0.0504, 0.5]], "relaxed_in": "r²SCAN", "starting_structure": "a calculated one from the Alexandria database"}, "values": {"mean_charges_e": {"Cr": 1.26, "Sn": 0.96, "Se": -0.8}, "mean_basin_volumes_Å3": {"Cr": 11.0, "Sn": 24.8, "Se": 29.6}}, "ground_state": {"method": "r²SCAN", "program": "our DFT code", "energy_above_hull_meV_per_atom": 77, "magnetic_order": "ferromagnetic"}, "run_times": {"this_property": ["Our DFT code, r²SCAN single point with Bader charges (14 atoms, 288 k-points, spin-polarised): 65 s on 16 vCPUs (AMD EPYC)."]}}